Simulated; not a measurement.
{"formula": "CdS", "space_group": "P6_3mc", "property": "the elastic constants, and the bulk, shear and Young's moduli", "method": {"name": "small strains, starting from the crystal as relaxed in PBE", "program": "our DFT code", "run_in": "PBE", "as_run": ["Our DFT code strained the relaxed crystal, in PBE."], "in_general": "The cell is strained slightly along each independent direction, its atoms are relaxed, and the elastic constants are read from the stresses, in the ground state's own method and magnetic order. The moduli are Hill's means for a dense polycrystal at 0 K. They say how a perfect crystal gives at first, and nothing of when it yields or breaks. Our DFT code, VASP or ABINIT gives the forces and stresses, and our own scripts fit the constants to them. Outside our DFT code they also relax the atoms, and they correct VASP's stress for its cutoff."}, "notes": ["Our DFT code strained the relaxed crystal, in PBE."], "values": {"bulk_modulus_in_GPa": 53, "shear_modulus_in_GPa": 17, "Young's_modulus_in_GPa": 47}, "structure": {"cell": {"a": 4.198, "c": 6.826}, "sites": [["Cd", "2b", "1/3", "2/3", 0], ["S", "2b", "1/3", "2/3", 0.377]], "relaxed_in": "PBE", "starting_structure": "a measured one from the Crystallography Open Database"}, "notes_on_the_results": {"notes": ["Elastic constants in GPa (atoms relaxed under strains of about 1%, x along a and y in the plane of a and b): C₁₁ = 77.8, C₁₂ = 44.5, C₁₃ = 37.2, C₃₃ = 85.6, C₄₄ = 15.1.", "A polycrystal, by Hill's mean: bulk modulus 53.2 GPa, shear modulus 17.3 GPa, Young's modulus 46.7 GPa, Poisson's ratio 0.35."]}, "run_times": {"this_calculation": ["Our DFT code, PBE relaxation in a fixed cell for the elastic constants, 5 runs (4 atoms, 245 k-points, 3 steps): 9 to 50 s each on 4 vCPUs (Intel Xeon), summing to 2.1 min."]}}